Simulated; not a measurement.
{"formula": "AgTi4Se8", "space_group": "F-43m", "property": "electric field gradients and quadrupole couplings", "method": {"name": "r²SCAN", "program": "dft", "known_error": "In our tests on 74 crystals, none a known magnet or with a U, 83 quadrupole couplings lay typically 10% from the measured ones, but small ones can be far off, and in four salts with nearly degenerate d orbitals Fe's Mössbauer splittings were mostly 1.6 to 3 times too large."}, "notes": ["The gradients are for atoms at rest. Vzz is the tensor's principal value of largest size. A coupling is the size of eQVzz/h, for the isotope's tabulated quadrupole moment Q (Stone, IAEA, INDC(NDS)-0833, 2021). A site's number counts its element's sites in the structure's order.", "The gradients are those of the magnetic state, whose order, uneven filling of the orbitals or slight distortion can give a site a gradient or an asymmetry that the structure's symmetry forbids. Where it makes a site's atoms differ, the largest is given. An NQR line leaves out the hyperfine field of that order, which would split it."], "caution": "Some of these results are doubtful; see the notes after them.", "values": {"sites": {"Ag": {"Vzz_1e21_V_per_m2": 0.24, "asymmetry": 0.0}, "Ti": {"Vzz_1e21_V_per_m2": 1.5, "asymmetry": 0.43, "Vzz_axis": "at 62° to its shortest bond (to Se)", "isotope": "49Ti", "quadrupole_coupling_size_MHz": 8.96, "highest_NQR_line_MHz": 1.88}, "Se1": {"Vzz_1e21_V_per_m2": 2.72, "asymmetry": 0.98}, "Se2": {"Vzz_1e21_V_per_m2": -1.69, "asymmetry": 0.39}}}, "structure": {"cell": {"a": 10.633}, "sites": [["Ag", "4a", 0, 0, 0], ["Ti", "16e", 0.381, 0.381, 0.381], ["Se", "16e", 0.1369, 0.1369, 0.1369], ["Se", "16e", 0.621, 0.621, 0.621]], "relaxed_in": "r²SCAN", "starting_structure": "a calculated one from the Alexandria database"}, "ground_state": {"method": "r²SCAN", "program": "dft", "energy_above_hull_meV_per_atom": 47, "magnetic_order": "antiferromagnetic", "kind_of_order_is_decided_in_this_method": false}, "notes_on_the_results": {"notes": ["At Ag, Se1 and Se2, a coarser mesh of k-points may change the gradient by up to a quarter, or by 0.04 × 10²¹ V/m² where it is small.", "Where the asymmetry is near 1, Vzz's sign and axis say little.", "The remaining notes are on the crystal's structure and ground state.", "Another structure of this formula, one from Alexandria in space group R-3m, lies 10 meV per atom below the crystal.", "The magnetic order is undecided, since the lowest states are too close to rank with confidence. DFT often gives a metal weak moments that the real one lacks, so this one's may not be real.", "In its magnetic order, a distortion strains the crystal by up to 0.4% and shifts atoms by up to 0.08 Å, which is averaged out in the structure that is given."]}, "run_times": {"this_property": ["r²SCAN single point with electric field gradients, 2 runs (26 atoms, spin-polarised): 77 s (96 k-points) and 2.2 min (245 k-points) on 16 vCPUs (Intel Xeon)."]}}